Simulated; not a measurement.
{"formula": "Cu2AlBSe4", "space_group": "I-4", "property": "Seebeck coefficient against doping and temperature", "of": {"carriers": "electrons"}, "method": {"name": "Boltzmann equation at a constant relaxation time, on HSE06's bands with spin–orbit coupling", "program": "The DFT code and BoltzTraP2 26.3.1", "known_error": "In our only tests with gaps over 1 eV in r²SCAN, on three oxides and TiCoSb, whose gaps reach 2.2 eV, it fell short of all 14 measured coefficients, typically by a third. Our tests had bands that were fitted to HSE06's levels at fewer k-points."}, "notes": ["Each mass is that of one parabolic band with as many electrons and the same conductivity or Seebeck coefficient.", "The values without an axis are for grains of all orientations side by side.", "While one sign of carrier conducts, the coefficient depends on how the relaxation time changes with energy, and not on its length. The second set of values has scattering in proportion to the density of states, which in doped crystals missed measurements by more, nearly always falling short, and sometimes had the wrong sign.", "Doping only moves the Fermi level in the static crystal's bands, which is crude at 10²¹ per cm³. Phonon drag and polarons are left out, and whether the crystal can be so doped or so heated isn't calculated.", "The remaining notes are on the crystal's structure and ground state.", "r²SCAN puts Cu's and Ag's filled d levels too high, so such a compound's gap is typically 0.6 to 1.1 eV too narrow, and can close."], "caution": "Some of these results are doubtful; see the notes after them.", "structure": {"cell": {"a": 5.424, "c": 10.442}, "sites": [["Cu", "2a", 0, 0, 0], ["Cu", "2c", 0, 0.5, 0.25], ["Al", "2b", 0, 0, 0.5], ["B", "2d", 0, 0.5, 0.75], ["Se", "8g", 0.222, 0.2754, 0.8645]], "relaxed_in": "r²SCAN", "starting_structure": "a calculated one from the Open Quantum Materials Database"}, "values": {"net_doping_per_cm3": [1e+18, 1e+19, 1e+20, 1e+21], "seebeck_coefficient_microvolt_per_K": {"300 K": [-396, -213, -85, -51], "600 K": [-532, -339, -185, -96], "900 K": [-636, -440, -262, -131]}, "seebeck_coefficient_with_scattering_by_density_of_states_microvolt_per_K": {"300 K": [-304, -144, -24, -21], "600 K": [-426, -235, -71, -15], "900 K": [-502, -306, -126, -22]}, "seebeck_coefficient_by_axis_microvolt_per_K": {"a": {"300 K": [-396, -212, -81, -50], "600 K": [-526, -333, -177, -96], "900 K": [-630, -434, -257, -134]}, "c": {"300 K": [-397, -214, -93, -53], "600 K": [-545, -353, -202, -95], "900 K": [-649, -453, -273, -125]}}, "conductivity_over_relaxation_time_1e18_per_ohm_m_s": {"300 K": [0.09, 0.87, 7.7, 51], "600 K": [0.076, 0.75, 6.7, 48], "900 K": [0.062, 0.62, 5.8, 44]}, "conductivity_over_relaxation_time_by_axis_1e18_per_ohm_m_s": {"a": {"300 K": [0.098, 0.94, 8.2, 48], "600 K": [0.081, 0.8, 7.0, 47], "900 K": [0.064, 0.64, 5.9, 43]}, "c": {"300 K": [0.075, 0.72, 6.6, 56], "600 K": [0.067, 0.66, 6.2, 52], "900 K": [0.058, 0.58, 5.6, 46]}}, "fermi_level_above_the_conduction_band_bottom_eV": {"300 K": [-0.04, 0.03, 0.15, 0.34], "600 K": [-0.16, -0.04, 0.11, 0.33], "900 K": [-0.33, -0.15, 0.05, 0.3]}, "conductivity_mass_in_electron_masses": {"300 K": [0.31, 0.32, 0.37, 0.55], "600 K": [0.37, 0.37, 0.42, 0.58], "900 K": [0.45, 0.46, 0.49, 0.64]}, "seebeck_mass_in_electron_masses": {"300 K": [0.47, 0.5, 0.64, 1.7], "600 K": [0.67, 0.69, 0.91, 1.7], "900 K": [1.0, 1.0, 1.2, 1.7]}, "highest_power_factor_over_relaxation_time_1e10_W_per_m_K2_s": {"300 K": 15, "600 K": 45, "900 K": 76}, "doping_at_that_power_factor_per_cm3": {"300 K": 6e+20, "600 K": 9e+20, "900 K": 1e+21}, "seebeck_coefficient_at_that_power_factor_microvolt_per_K": {"300 K": -69, "600 K": -102, "900 K": -131}, "with_a_coefficient_of_at_least_100_microvolt_per_K": {"highest_power_factor_over_relaxation_time_1e10_W_per_m_K2_s": {"300 K": 4.9}, "doping_at_that_power_factor_per_cm3": {"300 K": 6e+19}, "seebeck_coefficient_at_that_power_factor_microvolt_per_K": {"300 K": -101}}, "gap_of_these_bands_eV": 2.59}, "ground_state": {"method": "r²SCAN", "program": "dft", "energy_above_hull_meV_per_atom": 35, "magnetic_order": "none"}, "notes_on_the_results": {"notes": ["HSE06's levels were calculated at every k-point. A rough fit to them, from r²SCAN's bands, served only to choose the first of those k-points.", "The bands have a gap of 2.59 eV, against a gap of 1.80 eV in r²SCAN with spin–orbit coupling.", "Within 0.3 eV of their bottom, the conduction bands have minima at Γ (one valley), at Γ (one valley, 0.02 eV higher), at a point near k = (0.18, 0.04, 1) (4 valleys, 0.21 eV higher) and at the zone-boundary point k = (0.5, 0.5, 0) (2 valleys, 0.23 eV higher). Here k is in the reciprocal axes of the conventional cell. Valleys with a barrier of under 15 meV between them count as one. Where two bands cross, the interpolation can make the crossing look like a valley.", "The sums count the calculated bands' states within 1.2 eV of the band edges, with BoltzTraP2's limit on the Fermi function's argument (fd._FD_XMAX) set to 60. For the second set, our script finds the mean squared velocity at each energy in bins of 0.005 meV, on up to eight randomly shifted k-meshes.", "BoltzTraP2 interpolated the bands from 281 k-points that symmetry leaves distinct, and misses further points near the edges by about 1 meV. As a check, the sums were repeated with those further points in the interpolation, with other random shifts. That changes the given tables of Seebeck coefficients and conductivities by 1% or less, with a coefficient's size taken as at least 86 μV/K and at most 500.", "The highest power factor is sought among the dopings of 10¹⁷ to 10²¹ per cm³ that give the coefficient the carriers' own sign, and leave the Fermi level within 0.5 eV of the gap. At 900 K it is still rising at one of those limits. At 300 K its coefficient is under 100 μV/K in size, so the carriers' own conduction of heat would leave a poor thermoelectric."]}, "run_times": {"this_property": ["r²SCAN+SOC single point with band energies, 5 runs (8 atoms, 75 k-points): from 15 s (bands at 21 k-points) to 31 s (bands at 121 k-points) on 16 vCPUs (AMD EPYC), summing to 1.9 min.", "r²SCAN+SOC single point with band energies, 4 runs (8 atoms, 75 k-points): from 22 s (bands at 3 k-points) to 28 s (bands at 13 k-points) on 4 vCPUs (AMD EPYC), summing to 96 s.", "Gaussian-process model of a hybrid's correction to the bands, 5 runs: 2 to 3 s each on 4 vCPUs (AMD EPYC), summing to 11 s.", "HSE06+SOC single point with band energies, 7 runs (8 atoms, 3×3×3 k-mesh, light settings): from 2.1 min (bands at 13 k-points) to 31 min (bands at 118 k-points) on 16 vCPUs, summing to 84 min.", "BoltzTraP2, band interpolation and Boltzmann transport, 2 runs (8 atoms, 16 bands): 36 s (281 irreducible k-points) and 39 s (313 irreducible k-points) on 4 vCPUs (AMD EPYC).", "BoltzTraP2, band interpolation and search for valleys (8 atoms, 16 bands, 281 irreducible k-points): 6 s on 4 vCPUs (AMD EPYC).", "Together these used 23 vCPU-hours."]}}